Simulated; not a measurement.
{"what": "the O 1s XPS line, atom by atom", "series": ["the O 1s line in this stack, by the atom's bonds and depth, with typical atoms of the commonest and the most unlike bondings", "the O 1s line of O in each bonding at an interface, from that of the amorphous InGaZn₄O₇ there, by the stack", "the O 1s line of O in each bonding at an interface, from that of the amorphous HfO₂ there, by the stack"], "stack": "amorphous HfO₂ on amorphous InGaZn₄O₇", "model": "The clean cell has 263 atoms and is 11.0 × 11.0 Å in the plane. It repeats 14 Å of amorphous InGaZn₄O₇ and 12 Å of amorphous HfO₂, with no vacuum. The periodic stack has 14 Å of amorphous InGaZn₄O₇ and 12 Å of amorphous HfO₂, with two abrupt interfaces and no hydrogen. Both glasses were melted and quenched together, with walls to keep their cations from mixing, on the learned potential NEP89, and then annealed on the learned potential PET-MAD, while a restraint kept the layers from polarising along the normal. This one was chosen from 10 that r²SCAN relaxed, by their energies, gaps, built-in fields and odd coordinations. r²SCAN aged it by keeping whichever of 560 local disturbances lowered it, and relaxed its atoms and its period at a fixed area. It is one model of many possible local structures.", "method": "XPS binding energies by ΔSCF in VASP 6.6.1, with plane waves to 420 eV and PAW potentials, in the screened hybrid HSE06, the meta-GGA r²SCAN and the GGA PBEsol, each self-consistent. A binding energy is the total energy with one core electron taken from one atom, less the ground state's, with the atoms held. The valence electrons relax about the hole. The hole is spherical and has no spin, and the other core electrons are frozen, so there are no multiplets, spin–orbit splittings, satellites or widths. The structures were relaxed beforehand in our DFT code's HSE06. The runs have the one k-point (¼, ¼, ¼). The electron leaves the cell, and the hole's periodic images are removed by this study's own solution of Komsa and Pasquarello's model, with the layers' calculated optical permittivities. That leaves a lone hole at its nearest interface, with the thick layer on each side going on for ever, and with any layer of under 8.5 Å between them as it is. No layer has free carriers. The PAW files are Ga_d, Hf_sv_GW, In_d, O and Zn. VASP's warning from BRMIX comes once, as a charged cell's run starts from neutral atoms' densities, and is harmless there. Where mixing didn't settle, a run went on by direct minimisation, and any error from FEXCP is that first try's.", "known_errors": "Against measurements, this study's HSE06 values (r²SCAN's at metals) were off on average by 0.32 eV (28.4%) in 55 shifts of atoms at interfaces or defects (with the right sign in 50 of the 51 of 0.3 eV or more), 0.33 eV (12.1%) in 16 shifts between layers (with the right sign in 16 of the 16 of 0.3 eV or more) and 0.42 eV (42% of a typical shift of 1 eV) in 38 lines counted from another element's or from a metal's Fermi level. Our marks are 25% with nine right signs in ten for each of the first two groups, and 0.5 eV for the third. By those, the first misses. Without GeO₂'s values, whose miss led us to change Ge's PAW file, the first group was 0.29 eV (26.6%) off, and the first misses. 49 more measured values have no calculated one. A measured peak's assignment to a bonding is itself often inferred, and some were measured on another shell, as Ga's and Ge's 3d. Of the shifts in the first two groups, O's 12 were 0.50 eV (32.1%) off. As a test of the frozen core, HSE06's shifts between gas molecules were set against all-electron ΔSCF in PySCF: O 1s was, on average over 15 shifts, 0.02 eV (1%) off. In r²SCAN, a cell of twice the area moved six shifts in three clean stacks by up to 0.04 eV (4% of a shift of 1 eV), and a 4 × 4 mesh of k-points by up to 0.01. A shift between two layers includes this model's interface dipole. Its error can only be judged from the band offsets, which have the functional's own error too.", "conventions": "A shift is positive where the binding energy is higher, and counts from a layer's mean line in the clean stack: O 1s from that of the amorphous InGaZn₄O₇ and O 1s from that of the amorphous HfO₂. A mean line is that of the layer's regular inner atoms, with their mean initial state and the mean screening of up to three of them. A shift's initial-state part is that of the core's Kohn–Sham level in the ground state, and its final-state part is the rest, which comes from how the hole is screened. Where both layers have an element, each atom's shift counts from the layer in which it lies. No shift between the two layers is given, since this model's interface dipole is probably far from a real stack's. Each binding energy is calculated as a difference from the same line in a gas, and put on an absolute scale by the measured O 1s at 539.9 eV in H₂O (as given in Huang, J. Chem. Theory Comput., 20, 7990, 2024). A shift uses no measured value. The valence edge of amorphous InGaZn₄O₇ is its bulk's, at the layer's middle in the clean stack, in each functional's own bands, and a crystal's includes spin–orbit coupling. Its distance from this cell's last filled level is our DFT code's, with r²SCAN's for PBEsol. A measurement from the Fermi level is higher by that level's height over the edge. An IAO charge is an atom's charge in our DFT code's intrinsic atomic orbitals, in HSE06, without the hole. Atoms keep their numbers in the clean stack. A depth counts from the plane that divides two layers, which an interface's own atoms can lie on either side of. Interface 1 is amorphous InGaZn₄O₇ under amorphous HfO₂. Interface 2 is amorphous InGaZn₄O₇ over amorphous HfO₂.", "mean_lines": [{"line": "O 1s", "layer": "amorphous InGaZn₄O₇", "inner_atoms": 44, "of_which_a_hole_counts_in_the_mean": 3, "shift_eV": "the zero", "O 1s binding energy from the valence edge of amorphous InGaZn₄O₇, eV": {"HSE06": 527.89, "r²SCAN": 528.72, "PBEsol": 529.04}, "standard_deviation_of_their_initial_state_shifts_in_PBEsol_eV": 0.29, "slope_of_the_layer's_initial_state_shifts_along_z_in_PBEsol_eV_per_nm": -0.12, "part of the line that is screening by the other layers, in the continuum model, eV": -0.01}, {"line": "O 1s", "layer": "amorphous HfO₂", "inner_atoms": 39, "of_which_a_hole_counts_in_the_mean": 3, "shift_eV": "the zero", "standard_deviation_of_their_initial_state_shifts_in_PBEsol_eV": 0.27, "slope_of_the_layer's_initial_state_shifts_along_z_in_PBEsol_eV_per_nm": 0.15, "part of the line that is screening by the other layers, in the continuum model, eV": 0.01}], "atoms_with_a_hole": [{"atom": "O140", "place": "6.0 Å into the amorphous InGaZn₄O₇ from interface 1", "bonds_angstrom": {"Zn43": 1.988, "Zn59": 2.039, "In15": 2.218, "In22": 2.295}, "iao_charge": -1.12, "O 1s shift, eV": {"HSE06": -0.47, "r²SCAN": -0.47, "PBEsol": -0.46}, "parts_of_PBEsol's_shift_eV": {"initial_state": -0.29, "final_state": -0.17}}, {"atom": "O138", "place": "5.5 Å into the amorphous InGaZn₄O₇ from interface 1", "bonds_angstrom": {"Zn48": 1.951, "Zn39": 1.99, "Zn40": 2.128, "In20": 2.177}, "iao_charge": -1.23, "O 1s shift, eV": {"HSE06": 0.04, "r²SCAN": 0.05, "PBEsol": 0.05}, "parts_of_PBEsol's_shift_eV": {"initial_state": 0.09, "final_state": -0.04}}, {"atom": "O122", "place": "2.3 Å into the amorphous InGaZn₄O₇ from interface 1", "bonds_angstrom": {"Ga9": 1.855, "Zn28": 1.959, "In20": 2.175}, "bond_angles_degrees": [103, 111, 135], "iao_charge": -1.01, "O 1s shift, eV": {"HSE06": 0.04, "r²SCAN": 0.04, "PBEsol": 0.04}, "parts_of_PBEsol's_shift_eV": {"initial_state": -0.02, "final_state": 0.06}}, {"atom": "O217", "place": "0.1 Å into the amorphous InGaZn₄O₇ from interface 1", "bonds_angstrom": {"Zn53": 1.964, "Hf162": 2.051, "Hf169": 2.242}, "bond_angles_degrees": [102, 117, 137], "iao_charge": -1.0, "O 1s shift, eV": {"HSE06": -0.75, "r²SCAN": -0.73, "PBEsol": -0.71}, "parts_of_PBEsol's_shift_eV": {"initial_state": -0.82, "final_state": 0.11}}, {"atom": "O234", "place": "2.6 Å into the amorphous HfO₂ from interface 1", "bonds_angstrom": {"Hf176": 2.008, "Hf170": 2.244, "Hf169": 2.259, "Hf150": 2.796}, "iao_charge": -0.8, "O 1s shift, eV": {"HSE06": -0.28, "r²SCAN": -0.28, "PBEsol": -0.25}, "parts_of_PBEsol's_shift_eV": {"initial_state": -0.13, "final_state": -0.12}}, {"atom": "O262", "place": "4.3 Å into the amorphous HfO₂ from interface 1", "bonds_angstrom": {"Hf172": 2.05, "Hf170": 2.059, "Hf149": 2.432}, "bond_angles_degrees": [98, 116, 146], "iao_charge": -0.8, "O 1s shift, eV": {"HSE06": -0.36, "r²SCAN": -0.32, "PBEsol": -0.33}, "parts_of_PBEsol's_shift_eV": {"initial_state": -0.21, "final_state": -0.12}}, {"atom": "O187", "place": "5.6 Å into the amorphous HfO₂ from interface 2", "bonds_angstrom": {"Hf149": 1.951, "Hf144": 2.033, "Hf172": 2.241}, "bond_angles_degrees": [106, 108, 145], "iao_charge": -0.72, "O 1s shift, eV": {"HSE06": 0.34, "r²SCAN": 0.35, "PBEsol": 0.33}, "parts_of_PBEsol's_shift_eV": {"initial_state": 0.25, "final_state": 0.08}}, {"atom": "O205", "place": "5.4 Å into the amorphous HfO₂ from interface 2", "bonds_angstrom": {"Hf156": 2.075, "Hf163": 2.091, "Hf178": 2.097}, "bond_angles_degrees": [98, 105, 148], "iao_charge": -0.78, "O 1s shift, eV": {"HSE06": 0.09, "r²SCAN": 0.1, "PBEsol": 0.08}, "parts_of_PBEsol's_shift_eV": {"initial_state": 0.03, "final_state": 0.05}}, {"atom": "O108", "place": "1.8 Å into the amorphous HfO₂ from interface 2", "bonds_angstrom": {"Hf183": 2.037, "Hf146": 2.102, "Hf179": 2.212}, "bond_angles_degrees": [106, 118, 130], "iao_charge": -0.8, "O 1s shift, eV": {"HSE06": 0.08, "r²SCAN": 0.08, "PBEsol": 0.05}, "parts_of_PBEsol's_shift_eV": {"initial_state": 0.1, "final_state": -0.05}}, {"atom": "O88", "place": "1.7 Å into the amorphous HfO₂ from interface 2", "bonds_angstrom": {"Hf171": 2.047, "Hf155": 2.058, "Hf180": 2.16, "Hf152": 2.633}, "iao_charge": -0.78, "O 1s shift, eV": {"HSE06": 0.42, "r²SCAN": 0.4, "PBEsol": 0.38}, "parts_of_PBEsol's_shift_eV": {"initial_state": 0.31, "final_state": 0.07}}, {"atom": "O202", "place": "1.0 Å into the amorphous HfO₂ from interface 2", "bonds_angstrom": {"In17": 2.076, "Hf173": 2.085, "Hf147": 2.206}, "bond_angles_degrees": [92, 113, 125], "iao_charge": -0.82, "O 1s shift, eV": {"HSE06": -0.27, "r²SCAN": -0.27, "PBEsol": -0.25}, "parts_of_PBEsol's_shift_eV": {"initial_state": -0.08, "final_state": -0.17}}, {"atom": "O259", "place": "0.6 Å into the amorphous InGaZn₄O₇ from interface 2", "bonds_angstrom": {"Zn61": 2.016, "Zn42": 2.044, "Hf180": 2.108, "Hf155": 2.202}, "iao_charge": -1.05, "O 1s shift, eV": {"HSE06": -0.13, "r²SCAN": -0.12, "PBEsol": -0.07}, "parts_of_PBEsol's_shift_eV": {"initial_state": -0.29, "final_state": 0.22}}, {"atom": "O257", "place": "0.9 Å into the amorphous InGaZn₄O₇ from interface 2", "bonds_angstrom": {"Zn45": 1.945, "Zn41": 2.096, "In18": 2.116, "Hf183": 2.292}, "iao_charge": -1.07, "O 1s shift, eV": {"HSE06": 0.09, "r²SCAN": 0.09, "PBEsol": 0.12}, "parts_of_PBEsol's_shift_eV": {"initial_state": 0.06, "final_state": 0.06}}, {"atom": "O226", "place": "1.5 Å into the amorphous InGaZn₄O₇ from interface 2", "bonds_angstrom": {"Zn38": 1.956, "Zn30": 1.961, "Zn51": 2.092, "Hf148": 2.21}, "iao_charge": -1.25, "O 1s shift, eV": {"HSE06": -0.69, "r²SCAN": -0.63, "PBEsol": -0.54}, "parts_of_PBEsol's_shift_eV": {"initial_state": -0.66, "final_state": 0.12}}, {"atom": "O223", "place": "2.8 Å into the amorphous InGaZn₄O₇ from interface 2", "bonds_angstrom": {"Zn41": 1.963, "Zn58": 2.008, "In13": 2.133, "Zn60": 2.166}, "iao_charge": -1.25, "O 1s shift, eV": {"HSE06": -0.63, "r²SCAN": -0.57, "PBEsol": -0.49}, "parts_of_PBEsol's_shift_eV": {"initial_state": -0.49, "final_state": 0.0}}, {"atom": "O193", "place": "2.8 Å into the amorphous InGaZn₄O₇ from interface 2", "bonds_angstrom": {"Zn51": 1.905, "Ga3": 1.937, "Zn61": 2.016, "Zn42": 2.074}, "iao_charge": -1.21, "O 1s shift, eV": {"HSE06": -0.21, "r²SCAN": -0.17, "PBEsol": -0.09}, "parts_of_PBEsol's_shift_eV": {"initial_state": -0.26, "final_state": 0.17}}, {"atom": "O221", "place": "5.1 Å into the amorphous InGaZn₄O₇ from interface 2", "bonds_angstrom": {"Ga8": 1.873, "Ga1": 1.938, "Zn23": 2.093, "Zn65": 2.206}, "iao_charge": -0.97, "O 1s shift, eV": {"HSE06": 1.18, "r²SCAN": 1.12, "PBEsol": 1.05}, "parts_of_PBEsol's_shift_eV": {"initial_state": 0.88, "final_state": 0.17}}, {"atom": "O102", "place": "6.6 Å into the amorphous InGaZn₄O₇ from interface 2", "bonds_angstrom": {"Ga5": 1.829, "Zn49": 2.019, "Zn47": 2.17, "In19": 2.239}, "iao_charge": -1.01, "O 1s shift, eV": {"HSE06": 0.19, "r²SCAN": 0.19, "PBEsol": 0.19}, "parts_of_PBEsol's_shift_eV": {"initial_state": 0.06, "final_state": 0.13}}, {"atom": "O89", "place": "6.9 Å into the amorphous InGaZn₄O₇ from interface 2", "bonds_angstrom": {"Ga8": 1.815, "Zn39": 2.022, "Zn66": 2.053, "Zn63": 2.068}, "iao_charge": -1.14, "O 1s shift, eV": {"HSE06": 0.52, "r²SCAN": 0.51, "PBEsol": 0.51}, "parts_of_PBEsol's_shift_eV": {"initial_state": 0.3, "final_state": 0.21}}], "agreement_of_the_functionals_on_those_shifts": {"margin": 0.1, "all methods": {"on_each_atom's_sign": {"agree": 12, "disagree": 0, "too_close_to_tell": 7}, "on_each_pair's_order": {"agree": 147, "disagree": 0, "too_close_to_tell": 24}}, "r²SCAN against HSE06": {"on_each_atom's_sign": {"agree": 14, "disagree": 0, "too_close_to_tell": 5}, "on_each_pair's_order": {"agree": 148, "disagree": 0, "too_close_to_tell": 23}, "mean_difference": 0.00895, "mean_absolute_difference_as_percent_of_the_mean_size": 5.2, "mean_absolute_difference_in_changes_between_atoms_as_percent_of_their_mean_size": 5.5}, "PBEsol against HSE06": {"on_each_atom's_sign": {"agree": 12, "disagree": 0, "too_close_to_tell": 7}, "on_each_pair's_order": {"agree": 147, "disagree": 0, "too_close_to_tell": 24}, "mean_difference": 0.0216, "mean_absolute_difference_as_percent_of_the_mean_size": 12.8, "mean_absolute_difference_in_changes_between_atoms_as_percent_of_their_mean_size": 13.2}}, "PBEsol's initial-state shifts of all the O atoms, with no hole": [{"layer": "amorphous InGaZn₄O₇", "bonded_to": "three Ga", "atoms": 1, "mean_eV": 0.3}, {"layer": "amorphous InGaZn₄O₇", "bonded_to": "two Ga, one In and one Zn", "atoms": 1, "mean_eV": -0.11}, {"layer": "amorphous InGaZn₄O₇", "bonded_to": "two Ga and one Zn", "atoms": 2, "mean_eV": 0.02, "range_eV": [0.0, 0.04]}, {"layer": "amorphous InGaZn₄O₇", "bonded_to": "two Ga and two Zn", "atoms": 2, "mean_eV": 0.6, "range_eV": [0.33, 0.88]}, {"layer": "amorphous InGaZn₄O₇", "bonded_to": "one Ga, one Hf and one Zn", "atoms": 1, "mean_eV": -0.3}, {"layer": "amorphous InGaZn₄O₇", "bonded_to": "two Zn, one Ga and one Hf", "atoms": 2, "mean_eV": 0.0, "range_eV": [-0.05, 0.06]}, {"layer": "amorphous InGaZn₄O₇", "bonded_to": "two In, one Ga and one Zn", "atoms": 1, "mean_eV": -0.24}, {"layer": "amorphous InGaZn₄O₇", "bonded_to": "one Ga, one In and one Zn", "atoms": 7, "mean_eV": -0.26, "range_eV": [-0.52, -0.02]}, {"layer": "amorphous InGaZn₄O₇", "bonded_to": "two Zn, one Ga and one In", "atoms": 9, "mean_eV": 0.17, "range_eV": [-0.39, 0.6]}, {"layer": "amorphous InGaZn₄O₇", "bonded_to": "two Zn and one Ga", "atoms": 4, "mean_eV": -0.28, "range_eV": [-0.46, -0.14]}, {"layer": "amorphous InGaZn₄O₇", "bonded_to": "three Zn and one Ga", "atoms": 7, "mean_eV": 0.12, "range_eV": [-0.26, 0.3]}, {"layer": "amorphous InGaZn₄O₇", "bonded_to": "one Hf, one In and one Zn", "atoms": 1, "mean_eV": -0.57}, {"layer": "amorphous InGaZn₄O₇", "bonded_to": "two Zn, one Hf and one In", "atoms": 3, "mean_eV": -0.58, "range_eV": [-0.94, 0.06]}, {"layer": "amorphous InGaZn₄O₇", "bonded_to": "two Zn and one Hf", "atoms": 2, "mean_eV": -0.68, "range_eV": [-0.89, -0.47]}, {"layer": "amorphous InGaZn₄O₇", "bonded_to": "three Zn and one Hf", "atoms": 5, "mean_eV": -0.24, "range_eV": [-0.66, 0.05]}, {"layer": "amorphous InGaZn₄O₇", "bonded_to": "three In and one Zn", "atoms": 3, "mean_eV": -0.09, "range_eV": [-0.16, -0.06]}, {"layer": "amorphous InGaZn₄O₇", "bonded_to": "two In and two Zn", "atoms": 5, "mean_eV": -0.24, "range_eV": [-0.41, -0.03]}, {"layer": "amorphous InGaZn₄O₇", "bonded_to": "two Zn and one In", "atoms": 2, "mean_eV": -0.58, "range_eV": [-0.88, -0.28]}, {"layer": "amorphous InGaZn₄O₇", "bonded_to": "three Zn and one In", "atoms": 13, "mean_eV": -0.09, "range_eV": [-0.49, 0.4]}, {"layer": "amorphous InGaZn₄O₇", "bonded_to": "three Zn", "atoms": 2, "mean_eV": -0.37, "range_eV": [-0.55, -0.19]}, {"layer": "amorphous InGaZn₄O₇", "bonded_to": "four Zn", "atoms": 1, "mean_eV": 0.0}, {"layer": "amorphous HfO₂", "bonded_to": "two Hf and one Ga", "atoms": 1, "mean_eV": 0.24}, {"layer": "amorphous HfO₂", "bonded_to": "two Hf, one Ga and one Zn", "atoms": 1, "mean_eV": 0.09}, {"layer": "amorphous HfO₂", "bonded_to": "two Hf", "atoms": 1, "mean_eV": -0.66}, {"layer": "amorphous HfO₂", "bonded_to": "three Hf", "atoms": 37, "mean_eV": -0.05, "range_eV": [-0.42, 0.39]}, {"layer": "amorphous HfO₂", "bonded_to": "four Hf", "atoms": 21, "mean_eV": 0.14, "range_eV": [-0.43, 0.51]}, {"layer": "amorphous HfO₂", "bonded_to": "three Hf and one Zn", "atoms": 4, "mean_eV": 0.14, "range_eV": [0.04, 0.29]}, {"layer": "amorphous HfO₂", "bonded_to": "two Hf and one In", "atoms": 2, "mean_eV": -0.12, "range_eV": [-0.16, -0.08]}, {"layer": "amorphous HfO₂", "bonded_to": "two Hf, one In and one Zn", "atoms": 1, "mean_eV": 0.43}, {"layer": "amorphous HfO₂", "bonded_to": "two Hf and one Zn", "atoms": 11, "mean_eV": -0.01, "range_eV": [-0.69, 0.36]}, {"layer": "amorphous HfO₂", "bonded_to": "two Hf and two Zn", "atoms": 4, "mean_eV": 0.3, "range_eV": [0.13, 0.53]}], "median minutes for one hole on 32 CPUs, with each functional starting from the last one's orbitals": {"PBEsol": 7.7, "r²SCAN": 8.0, "HSE06": 75.6}, "run_times": ["single points of the ground state in VASP, in PBEsol, then r²SCAN, then HSE06 (263 atoms): 6,777 s on 32 vCPUs (AMD EPYC).", "single points with a core hole in VASP, in PBEsol, then r²SCAN, then HSE06, 19 runs (263 atoms): 3,992 to 13,688 s each on 32 vCPUs (AMD EPYC, Intel Xeon)."]}